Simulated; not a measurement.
{"subject": "A step of wet etching: the Ge–Si bond of Ge(SiH₃)(OH)₂–SiH₃, attacked in water by HF, with 6 further water molecules", "context": "The cluster is a free molecule that stands for one site of SiGe, with no lattice to hold it. The etchant is met in dilute HF. Clusters and etchants are crossed systematically, so this needn't be a workable etch, and one step's rate isn't a film's etch rate.", "cluster_smiles": "[OH][Ge:1]([OH])([SiH3])[SiH3:2]", "etchant_smiles": "[FH:3]", "numbered_atoms": "1 is the centre, 2 leaves it, and 3 or an atom like it attacks. Protons on N, O, S and halogens are free to move, so the names are of the starting forms.", "total_charge": 0, "method": {"search": "A learned potential (OrbMol-v2), with a correction for the solvent that we fitted to DFT, searched at random for the complexes, intermediates and saddles, with protons passing directly or by way of the other molecules. It kept only paths on which the named etchant breaks the named bond, though a water may bind the centre too, and which leave the cluster's other bonds whole. So an attack by another of the molecules, on another bond or on a capping group may be faster. Most of that search ran on a quicker network that we taught to copy the potential, which then refined the lowest. All structures are closed shells, so no path by way of radicals, or of the solid's own electrons and holes, was searched.", "structures_and_vibrations": "B3LYP-D4 in PySCF, in a C-PCM continuum of water with SMD's radii (but at least 2 Å for metals), then converged the lowest candidates, followed each saddle downhill to both its ends by relaxations in short steps, and gave the vibrations, by differences of its forces. Its basis is def2-SVP on H to F, and def2-TZVP on heavier atoms without the main groups' f functions, with diffuse functions on N, chalcogens and halogens. Every structure, vibration and energy here is from DFT or beyond. ", "energies": "Final energies are single points by PySCF, in the def2-TZVPD basis with density fitting, in SMD's continuum of water at 25 °C, with SMD18's radii for Br and I and at least 2 Å for each metal. Elements past Kr have def2's scalar-relativistic core potentials, and there is no other relativity, no spin–orbit coupling and no counterpoise correction. The second continuum is C-PCM, with 1.2 times the van der Waals radii (1.32 Å for H, and at least 2.4 Å for metals) and no surface tensions. The values in a vacuum are on the same structures. There most ions with two or more negative charges don't bind their last electrons, which only the basis holds in. CCSD(T) is a composite estimate of its basis limit in a vacuum, with ωB97M-V's solvation energy added: Hartree–Fock in quadruple zeta, MP2's correlation extrapolated from triple and quadruple zeta (both by PySCF), and Psi4's DLPNO-CCSD(T) less its local MP2 in triple zeta, with its normal cut-offs, but for a tight one on pairs and looser ones on triples. The bases are jun-cc-pV(n+d)Z for H, B to F and Al to Cl, cc-pwCVnZ for the d block, and aug-cc-pwCVnZ less its highest diffuse shell for the heavier p block, with core potentials from Cu on. The d block's outer cores and the heavier p block's d shells are correlated, and other cores are frozen. On 14 small reactions of ours, the local approximation was 0.014 eV (0.6% of their mean size) from canonical CCSD(T) on average, and at most 0.04 eV (3%), and bound every complex a little too weakly.", "charges_and_bond_orders": "Charges, Wiberg's bond orders (both in intrinsic atomic orbitals) and frontier levels are ωB97M-V's in SMD. Atoms are numbered by their lines in that point's own structure, and angles are in degrees.", "free_energies": "A free energy adds to each method's energy the zero-point and thermal terms of a rigid rotor and harmonic oscillator, with Grimme's free-rotor entropy for soft modes, at 1 mol/L. Each state is the lowest arrangement that was found for it, with no symmetry number or entropy of conformers, so values are for one bond. Changes of conformer and of hydrogen bonds, the moves of protons away from an intermediate's centre or within the reactants' and products' complexes, and a metal's uptake of water are all taken to be fast.", "barriers_and_rates": "The barrier is the largest rise in free energy along the path, from the separate reactants, their complex, or any intermediate that is reached before that rise's top. B3LYP-D4, with estimated thermal terms, judges which minima off the path are so reached. But where such a minimum seemed deep enough to raise the barrier, and its way in lay within about 30 kJ/mol of that top, ωB97M-V at 25 °C settles it for all methods. Every method's barrier is along the path that is lowest by ωB97M-V, which needn't be its own lowest. Rates are Eyring's, with no tunnelling or recrossing. The continuum is that of pure water at 25 °C at every temperature, which is a rough stand-in for a hot or concentrated bath, and its own entropy is counted in the energy. Bringing molecules together costs a gas's entropy here, so a barrier from the separate reactants probably grows too fast with temperature, by roughly 15 kJ/mol in 100 K, and these rates give no reliable activation energy."}, "known_errors": "These calculations missed their check against measurements, in every method. On 31 measured rates of molecules in water, ωB97M-V's barriers are 13 kJ/mol (17%) off on average, which is over a hundredfold in rate. It orders 49 of 53 clearly different pairs of molecules' rates rightly, but its differences are about as far off as the measured ones are large. Against 19 etch rates of Si, Ge and their compounds, each taken as one site's barrier, it's 27 kJ/mol (30%) off, and orders only 16 of 21 clear pairs rightly, so it doesn't predict selectivities. Its 22 activation energies are 30 kJ/mol (51%) too low on average. No molecule tested an oxidation, fluoride's attack on Si, or any bond of Si or Ge but Si–O, and nothing tested HfO₂, ZrO₂, a low-k film or any III–V compound but AlN. For bonds of Ge, ωB97M-V rightly makes SiGe slower than Si in TMAH, but with a barrier 40 kJ/mol (46%) too high. That of Ge in H₂O₂ is 57 (83%) too high, which wrongly makes it slower than Si there, though it really etches far faster. In our own tests, three new searches in place of the one, with an earlier and less thorough way of following them up, moved 102 barriers by 4 kJ/mol (6%) on average, 13 of them by over 10, and by at most 26. Converging and vibrating the structures again in a triple-zeta basis on every atom moved 21 smaller cases' barriers by 1.2 kJ/mol (1.4%) on average, and by at most 4. The forces leave out the grid's response. Adding it, on a finer grid, moved 34 structures' free energies by 0.3 kJ/mol on average (0.4% of a typical barrier), and by at most 3.", "separate_reactants": {"about": "The zero of every level is the cluster alone at 1 mol/L, and the etchant together with its waters at 1 mol/L, each in the continuum.", "cluster": {"centre": "Ge2", "centre's_charge": 0.85, "centre's_neighbours": [{"atoms": "Ge2–Si5", "group": "SiH₃, which leaves", "length_ang": 2.409, "bond_order": 0.93, "charge": 0.41}, {"atoms": "Ge2–O1", "group": "OH", "length_ang": 1.83, "bond_order": 0.74, "charge": -0.89, "hydrogen_bonds_accepted": 0, "angle_from_the_leaving_atom": 109}, {"atoms": "Ge2–O3", "group": "OH", "length_ang": 1.83, "bond_order": 0.74, "charge": -0.89, "hydrogen_bonds_accepted": 0, "angle_from_the_leaving_atom": 110}, {"atoms": "Ge2–Si4", "group": "SiH₃", "length_ang": 2.398, "bond_order": 0.96, "charge": 0.44, "angle_from_the_leaving_atom": 123}], "highest_filled_eV": -9.511, "lowest_empty_eV": 0.824}, "etchant_with_its_waters": {"molecules": "HF + 6 H₂O", "highest_filled_eV": -11.589}}, "mechanism": "associative: the centre takes a new group, and the bond breaks afterwards", "lowest_path_found": [{"point": "the reactants' complex", "molecules": "GeSi₂H₈O₂ + HF + 6 H₂O", "free_energy_at_25_C_kJ_per_mol": {"ωB97M-V": 16.0, "PBE0-D3(BJ)": 11.5, "r²SCAN-D4": 8.5, "LC-ωPBE-D3(BJ)": 19.4, "ωB97M-V in C-PCM": 13.3}, "energy_without_thermal_terms_by_ωB97M-V_kJ_per_mol": -53.6, "centre": "Ge2", "centre's_charge": 0.83, "centre's_neighbours": [{"atoms": "Ge2–Si5", "group": "SiH₃, which leaves", "length_ang": 2.41, "bond_order": 0.94, "charge": 0.43}, {"atoms": "Ge2–O1", "group": "OH", "length_ang": 1.823, "bond_order": 0.76, "charge": -0.85, "hydrogen_bonds_accepted": 1, "angle_from_the_leaving_atom": 110}, {"atoms": "Ge2–O3", "group": "OH", "length_ang": 1.833, "bond_order": 0.73, "charge": -0.84, "hydrogen_bonds_accepted": 1, "angle_from_the_leaving_atom": 103}, {"atoms": "Ge2–Si4", "group": "SiH₃", "length_ang": 2.402, "bond_order": 0.95, "charge": 0.43, "angle_from_the_leaving_atom": 124}], "imaginary_modes_counted_as_real_per_cm": ["14i"]}, {"point": "saddle 1", "what": "Between the two ends of its descents, Ge2–F6 forms.", "unstable_mode_per_cm": "54i", "that_mode_mostly_changes": ["Ge2–F6"], "free_energy_at_25_C_kJ_per_mol": {"ωB97M-V": 52.1, "PBE0-D3(BJ)": 51.5, "r²SCAN-D4": 44.1, "LC-ωPBE-D3(BJ)": 53.9, "ωB97M-V in C-PCM": 54.5}, "energy_without_thermal_terms_by_ωB97M-V_kJ_per_mol": -20.1, "centre": "Ge2", "centre's_charge": 0.86, "centre's_neighbours": [{"atoms": "Ge2–Si5", "group": "SiH₃, which leaves", "length_ang": 2.393, "bond_order": 0.94, "charge": 0.43}, {"atoms": "Ge2–O1", "group": "OH", "length_ang": 1.846, "bond_order": 0.71, "charge": -0.85, "hydrogen_bonds_accepted": 1, "angle_from_the_leaving_atom": 103}, {"atoms": "Ge2–O3", "group": "OH", "length_ang": 1.849, "bond_order": 0.67, "charge": -0.83, "hydrogen_bonds_accepted": 1, "angle_from_the_leaving_atom": 116}, {"atoms": "Ge2–Si4", "group": "SiH₃", "length_ang": 2.404, "bond_order": 0.94, "charge": 0.42, "angle_from_the_leaving_atom": 120}, {"atoms": "Ge2–F6", "group": "F", "length_ang": 2.643, "bond_order": 0.09, "charge": -0.73, "hydrogen_bonds_accepted": 2, "angle_from_the_leaving_atom": 76}]}, {"point": "intermediate 1", "what": "an adduct", "molecules": "GeSi₂H₈O₂F⁻ + H₃O⁺ + 5 H₂O", "free_energy_at_25_C_kJ_per_mol": {"ωB97M-V": 42.8, "PBE0-D3(BJ)": 44.3, "r²SCAN-D4": 35.9, "LC-ωPBE-D3(BJ)": 45.6, "ωB97M-V in C-PCM": 45.7}, "energy_without_thermal_terms_by_ωB97M-V_kJ_per_mol": -27.5, "centre": "Ge2", "centre's_charge": 0.85, "centre's_neighbours": [{"atoms": "Ge2–Si5", "group": "SiH₃, which leaves", "length_ang": 2.384, "bond_order": 0.95, "charge": 0.43}, {"atoms": "Ge2–O1", "group": "OH", "length_ang": 1.89, "bond_order": 0.62, "charge": -0.87, "hydrogen_bonds_accepted": 1, "angle_from_the_leaving_atom": 100}, {"atoms": "Ge2–O3", "group": "OH", "length_ang": 1.849, "bond_order": 0.69, "charge": -0.81, "hydrogen_bonds_accepted": 1, "angle_from_the_leaving_atom": 113}, {"atoms": "Ge2–Si4", "group": "SiH₃", "length_ang": 2.388, "bond_order": 0.94, "charge": 0.44, "angle_from_the_leaving_atom": 127}, {"atoms": "Ge2–F6", "group": "F", "length_ang": 2.337, "bond_order": 0.17, "charge": -0.7, "hydrogen_bonds_accepted": 1, "angle_from_the_leaving_atom": 75}]}, {"point": "saddle 2", "what": "Between the two ends of its descents, Ge2–Si5 breaks.", "unstable_mode_per_cm": "40i", "that_mode_mostly_changes": ["Ge2–Si5"], "free_energy_at_25_C_kJ_per_mol": {"ωB97M-V": 143.5, "PBE0-D3(BJ)": 139.9, "r²SCAN-D4": 137.1, "LC-ωPBE-D3(BJ)": 160.4, "ωB97M-V in C-PCM": 147.7}, "energy_without_thermal_terms_by_ωB97M-V_kJ_per_mol": 73.3, "centre": "Ge2", "centre's_charge": 1.35, "centre's_neighbours": [{"atoms": "Ge2–Si5", "group": "SiH₃, which leaves", "length_ang": 3.686, "bond_order": 0.08, "charge": -0.26}, {"atoms": "Ge2–O1", "group": "OH", "length_ang": 1.803, "bond_order": 0.74, "charge": -0.85, "hydrogen_bonds_accepted": 1, "angle_from_the_leaving_atom": 65}, {"atoms": "Ge2–O3", "group": "OH", "length_ang": 1.792, "bond_order": 0.75, "charge": -0.85, "hydrogen_bonds_accepted": 1, "angle_from_the_leaving_atom": 96}, {"atoms": "Ge2–Si4", "group": "SiH₃", "length_ang": 2.39, "bond_order": 0.91, "charge": 0.43, "angle_from_the_leaving_atom": 73}, {"atoms": "Ge2–F6", "group": "F", "length_ang": 1.791, "bond_order": 0.6, "charge": -0.59, "hydrogen_bonds_accepted": 0, "angle_from_the_leaving_atom": 162}]}, {"point": "intermediate 2", "what": "an intermediate with the bond broken and a new group on the centre", "molecules": "GeSiH₅O₂F + SiH₃⁻ + H₃O⁺ + 5 H₂O", "free_energy_at_25_C_kJ_per_mol": {"ωB97M-V": 137.7, "PBE0-D3(BJ)": 135.0, "r²SCAN-D4": 129.0, "LC-ωPBE-D3(BJ)": 154.4, "ωB97M-V in C-PCM": 145.1}, "energy_without_thermal_terms_by_ωB97M-V_kJ_per_mol": 74.5, "centre": "Ge2", "centre's_charge": 1.35, "centre's_neighbours": [{"atoms": "Ge2–Si5", "group": "SiH₃, which leaves", "length_ang": 4.09, "bond_order": 0, "charge": -0.25}, {"atoms": "Ge2–O1", "group": "OH", "length_ang": 1.794, "bond_order": 0.75, "charge": -0.83, "hydrogen_bonds_accepted": 1, "angle_from_the_leaving_atom": 50}, {"atoms": "Ge2–O3", "group": "OH", "length_ang": 1.785, "bond_order": 0.79, "charge": -0.85, "hydrogen_bonds_accepted": 1, "angle_from_the_leaving_atom": 98}, {"atoms": "Ge2–Si4", "group": "SiH₃", "length_ang": 2.392, "bond_order": 0.92, "charge": 0.45, "angle_from_the_leaving_atom": 80}, {"atoms": "Ge2–F6", "group": "F", "length_ang": 1.798, "bond_order": 0.6, "charge": -0.57, "hydrogen_bonds_accepted": 1, "angle_from_the_leaving_atom": 147}], "imaginary_modes_counted_as_real_per_cm": ["28i"]}, {"point": "saddle 3", "what": "Between the two ends of its descents, H29 moves from O10 to O12 and H33 moves from O12 to Si5.", "unstable_mode_per_cm": "1155i", "that_mode_mostly_changes": ["O12–H33", "Si5–H33"], "free_energy_at_25_C_kJ_per_mol": {"ωB97M-V": 146.7, "PBE0-D3(BJ)": 140.0, "r²SCAN-D4": 128.7, "LC-ωPBE-D3(BJ)": 156.7, "ωB97M-V in C-PCM": 148.9}, "energy_without_thermal_terms_by_ωB97M-V_kJ_per_mol": 93.6, "centre": "Ge2", "centre's_charge": 1.38, "centre's_neighbours": [{"atoms": "Ge2–Si5", "group": "SiH₃, which leaves", "length_ang": 4.114, "bond_order": 0, "charge": -0.04}, {"atoms": "Ge2–O1", "group": "OH", "length_ang": 1.802, "bond_order": 0.73, "charge": -0.83, "hydrogen_bonds_accepted": 1, "angle_from_the_leaving_atom": 74}, {"atoms": "Ge2–O3", "group": "OH", "length_ang": 1.775, "bond_order": 0.81, "charge": -0.86, "hydrogen_bonds_accepted": 1, "angle_from_the_leaving_atom": 86}, {"atoms": "Ge2–Si4", "group": "SiH₃", "length_ang": 2.402, "bond_order": 0.9, "charge": 0.44, "angle_from_the_leaving_atom": 70}, {"atoms": "Ge2–F6", "group": "F", "length_ang": 1.792, "bond_order": 0.6, "charge": -0.59, "hydrogen_bonds_accepted": 0, "angle_from_the_leaving_atom": 174}], "other_changing_bonds": [{"atoms": "Si5–H33", "length_ang": 1.873, "bond_order": 0.52}, {"atoms": "O10–H29", "length_ang": 1.071, "bond_order": 0.58}, {"atoms": "O12–H29", "length_ang": 1.418, "bond_order": 0.27}, {"atoms": "O12–H33", "length_ang": 1.214, "bond_order": 0.42}]}, {"point": "the products' complex", "molecules": "GeSiH₅O₂F + SiH₄ + 6 H₂O", "free_energy_at_25_C_kJ_per_mol": {"ωB97M-V": -17.7, "PBE0-D3(BJ)": 3.2, "r²SCAN-D4": -10.9, "LC-ωPBE-D3(BJ)": -3.5, "ωB97M-V in C-PCM": -18.5}, "energy_without_thermal_terms_by_ωB97M-V_kJ_per_mol": -75.9, "centre": "Ge2", "centre's_charge": 1.36, "centre's_neighbours": [{"atoms": "Ge2–Si5", "group": "SiH₄, which leaves", "length_ang": 4.156, "bond_order": 0, "charge": 0.57}, {"atoms": "Ge2–O1", "group": "OH", "length_ang": 1.786, "bond_order": 0.77, "charge": -0.85, "hydrogen_bonds_accepted": 1}, {"atoms": "Ge2–O3", "group": "OH", "length_ang": 1.772, "bond_order": 0.84, "charge": -0.87, "hydrogen_bonds_accepted": 0}, {"atoms": "Ge2–Si4", "group": "SiH₃", "length_ang": 2.393, "bond_order": 0.92, "charge": 0.46}, {"atoms": "Ge2–F6", "group": "F", "length_ang": 1.814, "bond_order": 0.57, "charge": -0.58, "hydrogen_bonds_accepted": 1}]}], "barrier": {"at_25_C_kJ_per_mol": {"ωB97M-V": 146.7, "PBE0-D3(BJ)": 140.0, "r²SCAN-D4": 137.1, "LC-ωPBE-D3(BJ)": 160.4, "ωB97M-V in C-PCM": 148.9}, "range_over_the_methods_kJ_per_mol": 23.3, "that_range_as_percent_of_ωB97M-V's_barrier": 16, "by_ωB97M-V_it_runs": "from the separate reactants to saddle 3", "its_parts_by_ωB97M-V_kJ_per_mol": {"energy_in_a_vacuum": 67.0, "the_continuum": 26.5, "zero_point_energy": -4.8, "thermal_enthalpy": -2.7, "minus_T_times_entropy": 60.7}, "the_same_rise_by_the_structures'_B3LYP-D4_kJ_per_mol": 152.6}, "rates": [{"celsius": 25, "barrier_by_ωB97M-V_kJ_per_mol": 146.7, "log10_of_the_rate_per_second_with_1_mol_per_L_of_etchant": {"ωB97M-V": -12.9, "PBE0-D3(BJ)": -11.7, "r²SCAN-D4": -11.2, "LC-ωPBE-D3(BJ)": -15.3, "ωB97M-V in C-PCM": -13.3}, "log10_of_the_dilute_rate_constant_from_the_separate_reactants_by_ωB97M-V_L_per_mol_s": -12.9}, {"celsius": 80, "barrier_by_ωB97M-V_kJ_per_mol": 158.1, "log10_of_the_rate_per_second_with_1_mol_per_L_of_etchant": {"ωB97M-V": -10.5, "PBE0-D3(BJ)": -9.5, "r²SCAN-D4": -9.1, "LC-ωPBE-D3(BJ)": -12.6, "ωB97M-V in C-PCM": -10.8}}], "another_path": {"mechanism": "direct: no adduct of the new group was found to lie on the path", "points": ["the reactants' complex", {"point": "saddle 4", "what": "Between the two ends of its descents, Ge2–F6 forms, Ge2–Si5 breaks, H21 moves from F6 to O11 and H31 moves from O11 to O12.", "unstable_mode_per_cm": "60i", "that_mode_mostly_changes": ["Ge2–Si5"], "free_energy_at_25_C_kJ_per_mol": {"ωB97M-V": 147.1, "PBE0-D3(BJ)": 146.0, "r²SCAN-D4": 141.7, "LC-ωPBE-D3(BJ)": 164.8, "ωB97M-V in C-PCM": 156.8}, "energy_without_thermal_terms_by_ωB97M-V_kJ_per_mol": 74.6, "centre": "Ge2", "centre's_charge": 1.32, "centre's_neighbours": [{"atoms": "Ge2–Si5", "group": "SiH₃, which leaves", "length_ang": 3.598, "bond_order": 0.1, "charge": -0.28}, {"atoms": "Ge2–O1", "group": "OH", "length_ang": 1.814, "bond_order": 0.71, "charge": -0.82, "hydrogen_bonds_accepted": 1, "angle_from_the_leaving_atom": 67}, {"atoms": "Ge2–O3", "group": "OH", "length_ang": 1.785, "bond_order": 0.79, "charge": -0.84, "hydrogen_bonds_accepted": 1, "angle_from_the_leaving_atom": 94}, {"atoms": "Ge2–Si4", "group": "SiH₃", "length_ang": 2.383, "bond_order": 0.92, "charge": 0.46, "angle_from_the_leaving_atom": 73}, {"atoms": "Ge2–F6", "group": "F", "length_ang": 1.814, "bond_order": 0.57, "charge": -0.58, "hydrogen_bonds_accepted": 1, "angle_from_the_leaving_atom": 160}], "other_changing_bonds": [{"atoms": "O11–H31", "length_ang": 1.537, "bond_order": 0.19}, {"atoms": "O12–H31", "length_ang": 1.034, "bond_order": 0.64}]}, "intermediate 2", "saddle 3", "the products' complex"], "barrier_at_25_C_kJ_per_mol": {"ωB97M-V": 147.1, "PBE0-D3(BJ)": 146.0, "r²SCAN-D4": 141.7, "LC-ωPBE-D3(BJ)": 164.8, "ωB97M-V in C-PCM": 156.8}}, "other_minima": [{"point": "intermediate 3", "what": "an adduct", "molecules": "GeSi₂H₉O₂F + 6 H₂O", "free_energy_at_25_C_kJ_per_mol": {"ωB97M-V": 10.3, "PBE0-D3(BJ)": 21.9, "r²SCAN-D4": 16.0, "LC-ωPBE-D3(BJ)": 20.4, "ωB97M-V in C-PCM": 8.4}, "energy_without_thermal_terms_by_ωB97M-V_kJ_per_mol": -53.1, "centre": "Ge2", "centre's_charge": 0.88, "centre's_neighbours": [{"atoms": "Ge2–Si5", "group": "SiH₃, which leaves", "length_ang": 2.399, "bond_order": 0.94, "charge": 0.44}, {"atoms": "Ge2–O1", "group": "OH₂", "length_ang": 2.531, "bond_order": 0.17, "charge": -0.78, "hydrogen_bonds_accepted": 0, "angle_from_the_leaving_atom": 78}, {"atoms": "Ge2–O3", "group": "OH", "length_ang": 1.83, "bond_order": 0.72, "charge": -0.81, "hydrogen_bonds_accepted": 2, "angle_from_the_leaving_atom": 113}, {"atoms": "Ge2–Si4", "group": "SiH₃", "length_ang": 2.405, "bond_order": 0.94, "charge": 0.43, "angle_from_the_leaving_atom": 128}, {"atoms": "Ge2–F6", "group": "F", "length_ang": 1.86, "bond_order": 0.51, "charge": -0.64, "hydrogen_bonds_accepted": 0, "angle_from_the_leaving_atom": 101}], "imaginary_modes_counted_as_real_per_cm": ["20i"]}], "net_reaction": {"about": "That bond's reaction with the neutral reagent, between separate molecules in the continuum with no explicit water, each at 1 mol/L but for water, which is pure. Against eight measured equilibria, ωB97M-V's net reactions are 28 kJ/mol (109%) too favourable for the four in which HF replaces a borate's OH, and 6 (47%) off on average for the rest. Against the NBS tables (Wagman et al., J. Phys. Chem. Ref. Data 11, Suppl. 2, 1982), ωB97M-V in SMD hydrates a lone HF 14 kJ/mol (43%) too weakly, and a water 4 kJ/mol (16%) too strongly, which by itself makes the side with HF too high.", "smiles": "F + [OH][Ge]([OH])([SiH3])[SiH3] >> [OH][Ge]([OH])([F])[SiH3] + [SiH4]", "free_energy_at_25_C_kJ_per_mol": {"ωB97M-V": -73.9, "PBE0-D3(BJ)": -56.6, "r²SCAN-D4": -72.8, "LC-ωPBE-D3(BJ)": -64.5, "CCSD(T)": -65.0, "ωB97M-V in C-PCM": -73.4}, "energy_without_thermal_terms_by_ωB97M-V_kJ_per_mol": -66.2}, "other_saddles_or_held_points": {"about": "These are the structures' own B3LYP-D4 energies, with no thermal terms, above the reactants' complex. None is on the paths above.", "list": [{"between": ["the reactants' complex", "intermediate 3"], "is_a_saddle": true, "energy_kJ_per_mol": 48.9, "changing_bonds_ang": ["Ge–F 2.59", "O–H 1.24", "O–H 1.17"]}, {"between": ["the reactants' complex", "an adduct"], "is_a_saddle": false, "energy_kJ_per_mol": 57.7, "changing_bonds_ang": ["Ge–O 3.46"]}, {"between": ["intermediate 3", "intermediate 2"], "is_a_saddle": true, "energy_kJ_per_mol": 156.6, "changing_bonds_ang": ["Ge–Si 3.54"]}]}, "starts_in_the_search": 8014, "series": ["Ge–SiH₃, with OH or SiH₃ on the centre, in which what changes is the number of SiH₃ groups on the centre", "Ge(SiH₃)–SiH₃, with H or OH on the centre, in which what changes is the number of OH groups on the centre", "Ge(SiH₃)–SiH₃, with OH or F on the centre, in which what changes is the number of F groups on the centre", "M(OH)₂ with two M′H₃ groups, one of which leaves, in which what changes is the elements M and M′", "Ge(SiH₃)(OH)₂–SiH₃ with each etchant"], "structures_ang": {"the separate cluster": ["O -0.869 -1.745 0.795", "Ge -0.064 -0.153 0.389", "O 0.074 0.758 1.970", "Si 2.197 -0.765 -0.128", "Si -1.464 1.079 -1.136", "H -1.830 -1.659 0.901", "H -0.764 1.171 2.234", "H 2.761 -1.532 1.010", "H 2.994 0.466 -0.354", "H 2.204 -1.599 -1.355", "H -0.835 2.392 -1.423", "H -1.609 0.303 -2.392", "H -2.795 1.282 -0.510"], "the reactants' complex": ["O 1.150 -1.395 -0.062", "Ge -0.436 -1.697 -0.908", "O -1.266 -0.072 -1.084", "Si 0.244 -2.435 -3.090", "Si -1.930 -2.932 0.523", "F -1.621 0.074 2.979", "O 0.940 -0.507 2.529", "O 0.260 2.063 -1.910", "O -2.028 1.316 1.019", "O 2.579 0.733 -1.045", "O -0.071 3.120 0.615", "O 2.109 1.819 1.494", "H 1.047 -1.140 0.888", "H -0.712 0.620 -1.521", "H -0.958 -2.654 -3.931", "H 1.099 -1.385 -3.698", "H 1.009 -3.702 -2.969", "H -3.213 -2.196 0.629", "H -2.169 -4.277 -0.059", "H -1.308 -3.073 1.862", "H -0.094 4.047 0.897", "H 1.326 -1.038 3.242", "H -0.001 -0.348 2.783", "H 0.052 2.626 -2.671", "H 0.103 2.614 -1.106", "H -1.366 2.056 0.961", "H -1.799 0.732 0.233", "H 2.121 -0.091 -0.748", "H 1.866 1.238 -1.490", "H -1.817 0.658 2.068", "H 0.753 2.720 1.013", "H 2.391 1.480 0.612", "H 1.740 1.026 1.944"], "saddle 1": ["O 0.839 -2.132 -1.962", "Ge 1.618 -1.020 -0.711", "O 0.566 -1.459 0.744", "Si 3.843 -1.764 -0.184", "Si 1.273 1.163 -1.629", "F 1.962 0.613 1.338", "O -0.072 1.935 2.046", "O -1.869 0.222 3.127", "O -1.941 -1.336 1.068", "O -1.487 -1.047 -2.897", "O -2.136 2.484 0.292", "O -2.837 0.078 -0.816", "H 0.872 -3.071 -1.719", "H 0.899 -0.803 1.400", "H 4.794 -0.644 -0.390", "H 3.884 -2.200 1.235", "H 4.232 -2.900 -1.060", "H 2.492 1.970 -1.386", "H 0.094 1.814 -1.023", "H 1.066 1.049 -3.098", "H -1.351 2.326 0.872", "H 0.768 1.440 1.758", "H 0.224 2.680 2.588", "H -2.692 0.711 3.287", "H -1.214 0.900 2.808", "H -1.991 -0.744 1.901", "H -0.927 -1.424 0.872", "H -1.217 -0.514 -3.660", "H -0.660 -1.497 -2.590", "H -2.341 -0.771 0.282", "H -1.846 3.158 -0.340", "H -2.537 0.982 -0.545", "H -2.308 -0.197 -1.607"], "intermediate 1": ["O 0.706 -1.668 -2.219", "Ge 1.197 -0.496 -0.820", "O 0.028 -1.202 0.426", "Si 3.447 -1.070 -0.264", "Si 0.429 1.567 -1.734", "F 1.790 1.113 0.767", "O 0.516 1.418 2.892", "O -2.004 1.842 2.055", "O -2.293 -0.287 0.632", "O -1.760 -1.531 -3.243", "O 0.770 -1.301 3.057", "O -3.180 0.166 -1.733", "H 0.952 -2.589 -2.042", "H 0.384 -1.249 1.351", "H 4.351 0.048 -0.629", "H 3.544 -1.340 1.192", "H 3.888 -2.287 -0.999", "H 1.588 2.470 -1.936", "H -0.539 2.196 -0.802", "H -0.240 1.376 -3.049", "H 1.705 -1.525 3.181", "H 1.062 1.358 2.034", "H 0.958 2.066 3.460", "H -1.085 1.748 2.431", "H -2.598 1.849 2.822", "H -2.220 0.572 1.184", "H -1.319 -0.672 0.530", "H -1.654 -1.258 -4.167", "H -0.832 -1.588 -2.878", "H -2.644 -0.060 -0.305", "H 0.723 -0.322 3.186", "H -3.023 1.074 -2.036", "H -2.649 -0.419 -2.344"], "saddle 2": ["O 0.124 2.006 0.740", "Ge 0.092 2.046 -1.062", "O 0.851 0.572 -1.745", "Si -1.872 2.857 -2.155", "Si -2.778 0.332 0.490", "F 1.482 3.147 -1.312", "O 3.379 -0.204 -1.315", "O 2.821 -1.340 0.917", "O -0.512 -1.494 2.745", "O 0.732 -2.773 0.596", "O -0.638 -1.695 -1.567", "O 1.571 0.334 2.365", "H -0.760 1.606 0.964", "H 0.278 -0.238 -1.720", "H -2.624 3.669 -1.175", "H -1.447 3.684 -3.313", "H -2.639 1.678 -2.611", "H -4.226 0.796 0.487", "H -2.881 -0.567 1.728", "H -2.955 -0.797 -0.530", "H -1.528 -1.420 -1.265", "H 2.478 0.163 -1.526", "H 3.959 0.567 -1.213", "H 3.094 -0.890 0.034", "H 2.027 -1.973 0.715", "H -0.695 -1.962 3.575", "H -1.373 -1.129 2.459", "H 0.222 -2.424 1.364", "H 0.241 -2.454 -0.197", "H -0.785 -2.215 -2.372", "H 1.141 0.981 1.752", "H 0.831 -0.256 2.636", "H 2.389 -0.606 1.512"], "intermediate 2": ["O -1.072 1.219 0.273", "Ge 0.381 1.564 1.268", "O 1.630 0.309 1.038", "Si -0.005 2.020 3.584", "Si -2.799 -0.906 1.984", "F 1.020 2.973 0.351", "O 0.878 -2.382 -1.613", "O -1.022 -1.183 -3.111", "O 2.515 -0.211 -1.485", "O 0.520 -2.274 1.061", "O 1.427 2.111 -2.385", "O -0.974 1.233 -2.276", "H -1.695 0.561 0.774", "H 1.962 0.194 0.107", "H 1.168 2.757 4.106", "H -1.243 2.824 3.666", "H -0.158 0.702 4.237", "H -3.147 -0.724 3.455", "H -2.090 -2.256 2.130", "H -4.139 -1.454 1.515", "H 1.434 2.634 -1.562", "H 1.194 -3.260 -1.879", "H 0.685 -2.439 -0.637", "H -1.885 -1.597 -2.955", "H -0.373 -1.695 -2.559", "H 3.456 -0.437 -1.551", "H 2.014 -1.052 -1.639", "H 0.904 -1.375 1.171", "H -0.403 -2.189 1.365", "H 1.913 1.283 -2.144", "H -0.018 1.594 -2.415", "H -1.004 0.261 -2.619", "H -1.074 1.197 -1.254"], "saddle 3": ["O 1.598 -0.880 -1.033", "Ge 2.255 0.627 -0.296", "O 1.388 0.794 1.244", "Si 2.574 2.542 -1.710", "Si -1.314 1.666 -2.059", "F 3.844 0.068 0.315", "O 0.073 -0.984 2.913", "O -0.421 -2.626 -0.512", "O -2.727 -1.236 -0.111", "O -2.066 0.119 2.004", "O 0.107 -3.565 2.004", "O -0.921 2.065 0.973", "H 1.892 -1.014 -1.950", "H 0.569 1.368 1.167", "H 2.669 2.054 -3.101", "H 3.842 3.167 -1.267", "H 1.423 3.444 -1.505", "H -0.107 1.220 -2.856", "H -2.292 0.559 -2.412", "H -1.833 2.781 -2.939", "H -0.432 -3.243 -1.260", "H -1.266 -0.382 2.411", "H 0.689 -0.480 2.333", "H 0.307 -1.984 -0.706", "H 0.138 -1.928 2.622", "H -1.912 -1.769 -0.301", "H -2.776 -0.602 -0.848", "H -2.364 -0.425 1.193", "H -1.639 1.013 1.598", "H -0.051 -3.336 1.055", "H 0.983 -3.980 2.022", "H -1.147 2.970 1.240", "H -1.085 1.975 -0.226"], "the products' complex": ["O -0.123 1.075 -0.243", "Ge 1.596 1.049 0.241", "O 2.238 -0.561 -0.131", "Si 3.002 2.843 -0.486", "Si 1.758 -0.838 -3.458", "F 1.485 1.094 2.051", "O -0.049 -1.143 2.912", "O -1.479 -1.128 -0.977", "O -3.748 -1.243 0.554", "O -2.541 0.062 2.697", "O 0.372 -2.459 0.487", "O -1.732 2.331 1.465", "H -0.712 1.608 0.369", "H 1.601 -1.294 0.072", "H 4.332 2.645 0.131", "H 2.367 4.098 -0.028", "H 3.067 2.770 -1.963", "H 3.221 -0.824 -3.223", "H 1.143 -2.002 -2.778", "H 1.507 -0.946 -4.919", "H -1.513 -1.209 -1.942", "H -1.678 -0.409 2.791", "H 0.081 -1.691 2.107", "H -0.986 -0.286 -0.786", "H 0.528 -0.371 2.764", "H -4.447 -0.703 0.156", "H -2.990 -1.190 -0.078", "H -3.012 -0.416 1.974", "H -2.089 1.536 1.948", "H 0.504 -3.404 0.320", "H -0.354 -2.162 -0.117", "H -2.503 2.746 1.050", "H 1.154 0.420 -2.961"], "saddle 4": ["O -0.515 1.728 0.262", "Ge 0.700 1.001 1.395", "O 1.302 -0.569 0.795", "Si 0.325 1.098 3.747", "Si -2.636 -0.227 1.950", "F 2.059 2.114 0.939", "O -0.407 -2.722 0.725", "O -1.813 -2.032 -1.514", "O 2.293 -0.734 -1.731", "O -0.125 -0.632 -3.016", "O 2.582 1.983 -1.829", "O 0.058 1.820 -2.229", "H -1.369 1.307 0.559", "H 1.668 -0.573 -0.130", "H 1.604 1.465 4.407", "H -0.701 2.138 3.967", "H -0.123 -0.243 4.177", "H -3.565 0.185 3.083", "H -2.267 -1.607 2.495", "H -3.702 -0.699 0.965", "H 2.574 2.197 -0.876", "H -1.045 -2.543 1.439", "H 0.231 -1.970 0.789", "H -2.547 -1.488 -1.187", "H -1.316 -2.302 -0.698", "H 2.861 -1.500 -1.903", "H 1.494 -0.842 -2.300", "H -0.794 -1.158 -2.484", "H -0.300 -0.817 -3.951", "H 2.717 1.006 -1.847", "H 1.079 1.957 -2.149", "H -0.070 0.875 -2.598", "H -0.254 1.785 -1.252"], "intermediate 3": ["O 0.436 -1.758 -0.004", "Ge 0.438 -0.022 1.838", "O -0.234 1.067 0.530", "Si 2.830 -0.244 1.730", "Si -1.155 -1.625 2.643", "F 0.355 1.255 3.188", "O 2.437 -1.086 -1.771", "O 0.103 3.741 0.977", "O -2.806 0.665 -0.201", "O -1.870 -1.488 -1.526", "O -0.932 -0.058 -3.675", "O 0.922 1.157 -2.000", "H 1.168 -1.612 -0.651", "H -0.092 2.024 0.754", "H 3.349 0.702 0.713", "H 3.383 0.108 3.062", "H 3.216 -1.631 1.383", "H -1.831 -1.088 3.851", "H -0.424 -2.866 2.999", "H -2.162 -1.914 1.595", "H -1.651 0.510 -3.992", "H 2.388 -1.568 -2.610", "H -0.388 -1.706 -0.542", "H 0.437 3.929 1.869", "H 0.787 4.091 0.384", "H -3.332 0.492 0.594", "H -1.892 0.866 0.131", "H -2.351 -0.775 -1.028", "H -2.488 -2.231 -1.601", "H 1.963 -0.228 -1.937", "H -1.343 -0.624 -2.977", "H 0.504 1.103 -1.108", "H 0.236 0.814 -2.620"]}, "run_times": ["search by a learned potential (OrbMol-v2) plus a model of solvation (33 atoms): 788 s on 32 vCPUs (AMD EPYC).", "convergence of saddles, with the descents to their ends, by B3LYP-D4 in C-PCM water, in PySCF, 11 runs (33 atoms): 113 to 1,349 s each on 16 vCPUs (AMD EPYC, Intel Xeon).", "relaxation of the lowest candidates by B3LYP-D4 in C-PCM water, in PySCF, 5 runs (33 atoms): 501 to 830 s each on 16 vCPUs (AMD EPYC, Intel Xeon).", "vibrations by B3LYP-D4 in C-PCM water, in PySCF, 9 runs (33 atoms): 890 to 1,206 s each on 32 vCPUs (AMD EPYC).", "def2-TZVPD single points in PySCF, in four functionals in SMD water, and in ωB97M-V also in C-PCM and a vacuum, 10 runs (33 atoms): 704 to 1,119 s each on 8 vCPUs (AMD EPYC, Intel Xeon).", "search by a learned potential (OrbMol-v2) plus a model of solvation, 2 runs (13 to 20 atoms): 35 to 680 s each on 16 vCPUs (AMD EPYC, Intel Xeon).", "relaxation of the lowest candidates by B3LYP-D4 in C-PCM water, in PySCF, 5 runs (2 to 20 atoms): 12 to 271 s each on 4 vCPUs (AMD EPYC, Intel Xeon).", "vibrations by B3LYP-D4 in C-PCM water, in PySCF, 2 runs (13 to 20 atoms): 110 to 299 s each on 16 vCPUs (Intel Xeon).", "search by a learned potential (OrbMol-v2) plus a model of solvation, 3 runs (2 to 10 atoms): 11 to 65 s each on 4 vCPUs (AMD EPYC).", "vibrations by B3LYP-D4 in C-PCM water, in PySCF, 3 runs (2 to 10 atoms): 7 to 150 s each on 4 vCPUs (AMD EPYC).", "def2-TZVPD single points in PySCF, in four functionals in SMD water, and in ωB97M-V also in C-PCM and a vacuum, 5 runs (2 to 20 atoms): 11 to 288 s each on 4 vCPUs (AMD EPYC)."]}